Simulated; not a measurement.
{"material": "Hf0.5Zr0.5O2 with Y on 6.25% of the cation sites and compensating vacancies on 1.56% of the O sites, as a (111) film at -1% biaxial strain", "wanted": "its permittivity, stiffness and piezoelectric constants", "series": ["Hf0.5Zr0.5O2 with 2 X on cation sites and 1 anion vacancy, in a cell of 32 formula units, as a (111) film at -1% strain: the element X changes", "Hf0.5Zr0.5O2 with 2 Y on cation sites and 1 anion vacancy, in a cell of 32 formula units, as a (111) film: the strain changes", "Fluorite oxides with 2 Y on cation sites and 1 anion vacancy, in a cell of 32 formula units, as a (111) film at -1% strain: the host changes"], "method": "Plane-wave PAW DFT in our DFT code, at 0 K, in a neutral periodic cell of 32 formula units, Hf15Zr15Y2O63, with a smooth cutoff centred at 570 eV (510 in HSE06). Structures were searched with the learned potential PET-MAD, and relaxed on the forces of r²SCAN+rVV10. The cations are in one fixed quasi-random arrangement. Vacancies and guest anions are on the lowest sites that a search of each stress-free phase found. The search for the tetragonal phase leans against forms in which Hf and Zr lose their eighth bond, so such a form can lie lower. The film is a bulk cell with no surfaces, whose plane is held at this strain from the same composition's stress-free polar phase (positive is tensile). It can stretch and shear out of that plane. The other phases are clamped to that plane, each in the lowest of the orientations that fit it best. One that wasn't found may last in an orientation that fits less well. Values in r²SCAN, PBEsol and LDA are each relaxed again in that functional, on its own lattice. Gaps are between the last filled and the first empty level on four k-points that include Γ, after a search for lower electronic states, and HSE06's are on the r²SCAN+rVV10 structures. Optical permittivities and Born charges are by perturbation theory, on k-points that our DFT code refines. The ions' harmonic response, the stiffness and the Berry phases are by finite differences on the k-point (¼, ¼, ¼).", "definitions": "Permittivities are relative and at fixed strain, stiffnesses are at fixed field, and piezoelectric constants are the proper ones. All are those of one domain, with no part from moving walls, hopping defects or a change of phase. Axes 1, 2 and 3 are x, y and z, which lie along or near each cell's a, b and c. In the polar phase a is the long axis, and c points along the polarisation as counted from the fluorite structure. The tetragonal phase has a cell like the fluorite's, and its fourfold axis is that of its largest shift, which is usually a. d33f is along the normal of the film, with the plane across it clamped. A mean is a third of the trace. Stiffnesses are the slopes of the stress in the strained state, and C13 is that of σ3. The effective polar frequency is that at which one vibration with all the Born charges' strength would give the ions' part of the permittivity. The shifts are means along axis 3, for a field or a strain along it, and linearity is tested only there. Coordinations are Hoppe's effective ones.", "known_errors": ["Mean errors of r²SCAN+rVV10 against measurements at room temperature, with marks that were set beforehand: monoclinic and polar fluorites' static permittivity, 17% on 4 values (mark 25%); bulk yttria-stabilised zirconia's static permittivity, 21% on 4 values (mark 20%) and 44% on 1 change with doping, which misses; doped tetragonal and cubic films' static permittivity, 41% on 6 values (mark 25%), which misses; yttria-stabilised zirconia's optical permittivity, 9% on 1 value (mark 10%).", "For HfO2 and its alloys alone, the sizes were off by these amounts: static permittivity −31 to +145% (8 values).", "For ZrO2 and its alloys alone, the sizes were off by these amounts: static permittivity −11 to +27% (6 values); optical permittivity +9% (1 value).", "Laboratories differ by up to about half on these permittivities. Stiffnesses, piezoelectric constants, strained films and uncompensated vacancies weren't checked against measurements.", "Against denser k-meshes, in one or two doped cells, the semilocal permittivities, stiffnesses and e33 moved by 0.2% at most, and the shears' e by under 2%, but the one k-point splits tetragonal HfO2's two equal principal values by up to 6%.", "In 16 polar cells VASP, along our DFT code's patterns of shifts, differed on average by 2.9% in the ions' part of ε33, 3.7% in e33 and 0.6% in C33.", "In 3 doped hafnias, the standard deviation between two or three quasi-random arrangements was 0 to 2% in the monoclinic phase's mean static permittivity, 1 to 5% in the polar one's, 18 to 39% in the tetragonal one's and 7 to 43% in e33.", "In 5 doped zirconias, the standard deviation between two or three quasi-random arrangements was 0 to 1% in the monoclinic phase's mean static permittivity, 1 to 10% in the polar one's, 2 to 7% in the tetragonal one's and 3 to 32% in e33."], "doubts": ["Some of these results are doubtful; see the notes after them."], "phases": {"polar orthorhombic (Pca2₁)": {"mean_static_permittivity": {"r²SCAN+rVV10": 22.2, "r²SCAN": 22.9, "PBEsol": 23.5, "LDA": 22.3}, "static_permittivity_normal_to_the_film": {"r²SCAN+rVV10": 22.5, "r²SCAN": 23.2, "PBEsol": 23.8, "LDA": 22.5}, "static_permittivity_11_22_33": {"r²SCAN+rVV10": [19.3, 23.3, 24.1], "r²SCAN": [19.8, 24.2, 24.6], "PBEsol": [20.5, 25.1, 24.9], "LDA": [19.4, 23.7, 23.8]}, "mean_optical_permittivity": {"r²SCAN+rVV10": 4.82, "r²SCAN": 4.8, "PBEsol": 5.24, "LDA": 5.25}, "e33_C_per_m2": {"r²SCAN+rVV10": -1.53, "r²SCAN": -1.31, "PBEsol": -1.42, "LDA": -1.67}, "e31_C_per_m2": {"r²SCAN+rVV10": -1.04, "r²SCAN": -1.21, "PBEsol": -0.98, "LDA": -0.7}, "e32_C_per_m2": {"r²SCAN+rVV10": -1.57, "r²SCAN": -1.51, "PBEsol": -1.47, "LDA": -1.49}, "e15_C_per_m2": {"r²SCAN+rVV10": -0.13, "r²SCAN": -0.17, "PBEsol": -0.13, "LDA": -0.06}, "e24_C_per_m2": {"r²SCAN+rVV10": 0.68, "r²SCAN": 0.68, "PBEsol": 0.73, "LDA": 0.76}, "d33f_pm_per_V": {"r²SCAN+rVV10": -2.63, "r²SCAN": -2.73, "PBEsol": -2.47, "LDA": -2.2}, "C11_C22_C33_GPa": {"r²SCAN+rVV10": [397, 394, 386], "r²SCAN": [380, 394, 392], "PBEsol": [381, 380, 374], "LDA": [413, 398, 385]}, "C23_C13_C12_GPa": {"r²SCAN+rVV10": [133, 129, 165], "r²SCAN": [134, 122, 155], "PBEsol": [132, 128, 161], "LDA": [140, 145, 180]}, "C44_C55_C66_GPa": {"r²SCAN+rVV10": [88, 87, 123], "r²SCAN": [86, 82, 118], "PBEsol": [82, 81, 116], "LDA": [86, 89, 125]}, "gap_eV": {"r²SCAN+rVV10": 3.78, "r²SCAN": 3.86, "PBEsol": 3.38, "LDA": 3.33, "HSE06": 4.88}, "lattice_constants_A": {"r²SCAN+rVV10": [5.233, 5.04, 5.083], "r²SCAN": [5.248, 5.052, 5.099], "PBEsol": [5.224, 5.034, 5.077], "LDA": [5.179, 4.997, 5.035]}, "what_explains_them_in_r²SCAN+rVV10": {"angles_deg": [89.1, 89.3, 89.3], "volume_per_cation_site_A3": 33.51, "density_g_per_cm3": 8.101, "by_element": {"Y": {"coordination": 6.4, "bond_A": 2.25, "bader_charge_e": 2.24, "mean_born_charge_e": 3.98, "shift_against_O_pm_per_MV_per_cm": 1.0, "shift_against_O_pm_per_percent_of_strain": -1.83}, "Hf": {"coordination": 6.7, "bond_A": 2.125, "bader_charge_e": 2.73, "mean_born_charge_e": 5.21, "shift_against_O_pm_per_MV_per_cm": 0.78, "shift_against_O_pm_per_percent_of_strain": -1.1}, "Zr": {"coordination": 6.6, "bond_A": 2.136, "bader_charge_e": 2.68, "mean_born_charge_e": 5.29, "shift_against_O_pm_per_MV_per_cm": 0.81, "shift_against_O_pm_per_percent_of_strain": -1.09}, "O": {"coordination": 3.4, "bond_A": 2.134, "bader_charge_e": -1.36, "mean_born_charge_e": -2.63}}, "mean_stress_in_the_plane_GPa": -3.7, "anions'_mean_polar_shift_A": 0.276, "vacancies'_and_guest_anions'_sites": [{"what": "anion vacancy", "bonded_sites": ["Hf", "Y", "Zr"], "nearest_dopant_A": 2.0}], "effective_polar_frequency_per_cm": 311, "ions'_part_of_the_permittivity_33": {"linear": 19.3, "between fields of ±1 MV/cm": 19.3}, "with_the_ions_clamped": {"e33_C_per_m2": 0.6, "C33_GPa": 440}, "ions'_part_of_e33_C_per_m2": {"linear": -2.13, "between strains of ±0.5%": -2.14}}}, "tetragonal (P4₂/nmc)": {"orientation": "It has its fourfold axis at about 55° to the film's normal.", "mean_static_permittivity": {"r²SCAN+rVV10": 32.7, "r²SCAN": 33.7, "PBEsol": 33.2, "LDA": 36.4}, "static_permittivity_normal_to_the_film": {"r²SCAN+rVV10": 31.4, "r²SCAN": 32.0, "PBEsol": 32.4, "LDA": 36.1}, "static_permittivity's_principal_values": {"r²SCAN+rVV10": [20.6, 35.3, 42.2], "r²SCAN": [20.8, 35.9, 44.5], "PBEsol": [22.2, 36.0, 41.5], "LDA": [22.2, 40.2, 46.7]}, "mean_optical_permittivity": {"r²SCAN+rVV10": 4.85, "r²SCAN": 4.82, "PBEsol": 5.28, "LDA": 5.34}, "gap_eV": {"r²SCAN+rVV10": 4.65, "r²SCAN": 4.65, "PBEsol": 4.12, "LDA": 4.06, "HSE06": 5.81}, "lattice_constants_A": {"r²SCAN+rVV10": [5.093, 5.089, 5.163], "r²SCAN": [5.105, 5.102, 5.187], "PBEsol": [5.087, 5.082, 5.151], "LDA": [5.041, 5.033, 5.077]}, "share_of_Hf_and_Zr_with_eight_bonds_of_those_that_vacancies_allow": {"r²SCAN+rVV10": 0.65, "r²SCAN": 0.53, "PBEsol": 0.53, "LDA": 0.95}, "what_explains_them_in_r²SCAN+rVV10": {"angles_deg": [87.7, 89.9, 90.4], "volume_per_cation_site_A3": 33.42, "density_g_per_cm3": 8.122, "by_element": {"Y": {"coordination": 7.6, "bond_A": 2.309, "bader_charge_e": 2.26, "mean_born_charge_e": 3.98, "shift_against_O_pm_per_MV_per_cm": 0.58}, "Hf": {"coordination": 6.6, "bond_A": 2.13, "bader_charge_e": 2.73, "mean_born_charge_e": 5.24, "shift_against_O_pm_per_MV_per_cm": 0.6}, "Zr": {"coordination": 6.8, "bond_A": 2.153, "bader_charge_e": 2.69, "mean_born_charge_e": 5.37, "shift_against_O_pm_per_MV_per_cm": 0.65}, "O": {"coordination": 3.4, "bond_A": 2.15, "bader_charge_e": -1.36, "mean_born_charge_e": -2.65}}, "mean_stress_in_the_plane_GPa": -1.5, "anions'_mean_tetragonal_shift_along_a_b_c_A": [0.0, 0.05, 0.23], "vacancies'_and_guest_anions'_sites": [{"what": "anion vacancy", "bonded_sites": ["Hf", "Hf", "Zr", "Zr"], "nearest_dopant_A": 4.1}], "effective_polar_frequency_per_cm": 246, "ions'_part_of_the_permittivity_33": {"linear": 16.1, "between fields of ±1 MV/cm": 16.1}}}, "monoclinic (P2₁/c)": {"not_found": "It relaxed to a structure nearer to the tetragonal phase. It ended 0.16 Å rms from the pure tetragonal phase, with 0 atoms over 0.7 Å from its sites, and 15% of the way to the polar phase."}}, "changes": {"from": "Hf0.5Zr0.5O2 with Y on 6.25% of the cation sites and compensating vacancies on 1.56% of the O sites, as a (111) film at 0% biaxial strain", "the polar phase's static permittivity normal to the film": {"r²SCAN+rVV10": -0.1, "r²SCAN": -0.1, "PBEsol": -0.1, "LDA": -0.1, "methods_agree_on_the_sign": "too close to tell"}, "the polar phase's e33, in C/m²": {"r²SCAN+rVV10": -0.18, "r²SCAN": -0.13, "PBEsol": -0.17, "LDA": -0.23, "methods_agree_on_the_sign": "yes"}, "the polar phase's d33 with its plane clamped, in pm/V": {"r²SCAN+rVV10": -0.65, "r²SCAN": -0.66, "PBEsol": -0.68, "LDA": -0.7, "methods_agree_on_the_sign": "yes"}, "the tetragonal phase's static permittivity normal to the film, with its fourfold axis at about 55° to the film's normal": {"r²SCAN+rVV10": -13.5, "r²SCAN": -10.5, "PBEsol": -10.7, "LDA": -1.1, "methods_agree_on_the_sign": "yes"}}, "r²SCAN+rVV10_structure_of_the_polar_phase": {"cell_A": [[10.466, 0.071, 0.086], [0.046, 10.079, 0.086], [0.046, 0.071, 10.166]], "fractional_positions": {"Y": "0.9889 0.9965 0.9966; 0.7640 0.4861 0.7419", "Hf": "0.9845 0.9905 0.5015; 0.0190 0.7589 0.2509; 0.9850 0.4911 0.4966; 0.0150 0.2582 0.7499; 0.7351 0.7593 0.4974; 0.7339 0.2560 0.4982; 0.4995 0.7636 0.7415; 0.5148 0.7586 0.2489; 0.4861 0.4907 0.0035; 0.4865 0.4883 0.5029; 0.5159 0.2565 0.7524; 0.2662 0.9898 0.2477; 0.2345 0.7575 0.9999; 0.2322 0.7581 0.4978; 0.2330 0.2617 0.0036", "Zr": "0.0170 0.7559 0.7507; 0.9854 0.4915 0.0000; 0.0180 0.2593 0.2514; 0.7647 0.9870 0.7469; 0.7678 0.9934 0.2547; 0.7414 0.7674 0.0182; 0.7658 0.4910 0.2510; 0.7347 0.2588 0.0022; 0.4849 0.9929 0.9964; 0.4843 0.9944 0.4971; 0.5152 0.2587 0.2510; 0.2593 0.9921 0.7497; 0.2665 0.4874 0.7498; 0.2673 0.4917 0.2517; 0.2336 0.2571 0.4998", "O": "0.8606 0.8490 0.8737; 0.8821 0.8497 0.6239; 0.8708 0.8537 0.3780; 0.8798 0.8503 0.1334; 0.9284 0.5943 0.8231; 0.8228 0.5915 0.5548; 0.9376 0.5868 0.3124; 0.8125 0.5869 0.0628; 0.8736 0.3441 0.8770; 0.8843 0.3502 0.6205; 0.8668 0.3550 0.3757; 0.8836 0.3582 0.1268; 0.9296 0.0861 0.7988; 0.8121 0.0827 0.5619; 0.9354 0.0890 0.3216; 0.8115 0.0933 0.0784; 0.6167 0.8587 0.8723; 0.6287 0.8890 0.6243; 0.6158 0.8909 0.3748; 0.6317 0.9000 0.1269; 0.5813 0.6460 0.5920; 0.6852 0.6633 0.3188; 0.5713 0.6574 0.0711; 0.6138 0.3899 0.8774; 0.6278 0.3815 0.6206; 0.6182 0.3954 0.3750; 0.6326 0.3939 0.1265; 0.6768 0.1484 0.8275; 0.5660 0.1545 0.5728; 0.6815 0.1602 0.3235; 0.5617 0.1604 0.0701; 0.3634 0.8548 0.8716; 0.3783 0.8545 0.6190; 0.3661 0.8532 0.3711; 0.3866 0.8543 0.1208; 0.4491 0.5901 0.8238; 0.3254 0.5942 0.5741; 0.4370 0.5911 0.3247; 0.3208 0.5913 0.0718; 0.3683 0.3546 0.8754; 0.3838 0.3529 0.6255; 0.3700 0.3568 0.3774; 0.3821 0.3543 0.1255; 0.4326 0.0842 0.8144; 0.3152 0.0887 0.5690; 0.4333 0.0879 0.3173; 0.3168 0.0879 0.0669; 0.1208 0.8848 0.8690; 0.1321 0.8930 0.6212; 0.1173 0.8950 0.3744; 0.1405 0.8878 0.1284; 0.1880 0.6537 0.8225; 0.0712 0.6552 0.5701; 0.1849 0.6595 0.3226; 0.0656 0.6618 0.0690; 0.1184 0.3929 0.8747; 0.1336 0.3936 0.6257; 0.1189 0.3942 0.3750; 0.1361 0.4015 0.1258; 0.1791 0.1568 0.8272; 0.0663 0.1585 0.5689; 0.1872 0.1593 0.3199; 0.0713 0.1717 0.0767"}}, "notes_on_the_results": {"doubts": ["In r²SCAN+rVV10, r²SCAN and PBEsol the tetragonal cell has distorted with the cell's own period, and only 53 to 65% of the Hf and Zr that could have eight bonds keep them. That can halve its permittivity. The other methods are in a less distorted form."]}, "run_times": ["one phase's search with PET-MAD, and its r²SCAN+rVV10 relaxations in our DFT code, 3 runs (95 atoms): 742 to 1,183 s each on 4 vCPUs (AMD EPYC).", "one phase's search with PET-MAD, and its r²SCAN+rVV10 relaxations in our DFT code, 3 runs (95 atoms): 990 to 1,375 s each on 8 vCPUs (AMD EPYC).", "one phase's r²SCAN+rVV10 relaxations in our DFT code as a clamped film, with starts and steps from PET-MAD, 3 runs (95 atoms): 560 to 1,167 s each on 8 vCPUs (Intel Xeon).", "r²SCAN+rVV10 relaxations and responses to fields and strains, for 2 phases, in our DFT code (95 atoms): 4,105 s on 16 vCPUs (AMD EPYC 9755).", "the phases relaxed again in r²SCAN, in our DFT code, with steps from PET-MAD (95 atoms): 133 s on 8 vCPUs (AMD EPYC).", "r²SCAN relaxations and responses to fields and strains, for 2 phases, in our DFT code (95 atoms): 4,234 s on 16 vCPUs (Intel Xeon).", "the phases relaxed again in PBEsol, in our DFT code, with steps from PET-MAD (95 atoms): 118 s on 8 vCPUs (AMD EPYC).", "PBEsol relaxations and responses to fields and strains, for 2 phases, in our DFT code (95 atoms): 1,787 s on 16 vCPUs (Intel Xeon).", "the phases relaxed again in LDA, in our DFT code, with steps from PET-MAD (95 atoms): 558 s on 8 vCPUs (Intel Xeon).", "LDA relaxations and responses to fields and strains, for 2 phases, in our DFT code (95 atoms): 717 s on 16 vCPUs (AMD EPYC).", "HSE06 single points in our DFT code, with a search for lower electronic states (95 atoms): 23 s on one H100."]}